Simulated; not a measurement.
{"material": "amorphous BScO₃ on GaN", "family": "amorphous insulators on GaN and silicon carbide", "design": {"channel": "GaN", "host": "B", "guest": "Sc", "share": 0.5, "nitrogen": 0}, "what": "one periodic stack of amorphous BScO₃ and GaN(0001), with two interfaces", "formula": "Ga120Sc25B25H18N120O84", "method": "Quenched from the melt with the learned potential PET-MAD, and partly relaxed in r²SCAN with the channel's inner planes held. The barriers use this stack's line-up, HSE06 edges for the channel, and dielectric-dependent PBE0 edges for the vibrating glass. The channel is two mirrored halves, whose backs are capped with hydrogen and face each other across a gap.", "check_against_measurements": {"summary": "Barriers for holes were compared with 18 photoemission values from three groups, mostly of simple oxides on GaN. A change of insulator within one group's values was 0.63 eV off, against 1.03 eV for predicting no change, but among the metal oxides alone it was hardly better than predicting no change. Barriers for electrons failed the same check (1.6 eV off, no better than no change), and oxynitrides, the interface's own dipole and the other properties are unchecked.", "properties": {"barrier for holes": {"bar": "missed, with an error in a change of 0.63 eV, where 0.5 was allowed and predicting no change gives 1.03", "least_change_taken_as_resolved": "0.65 eV"}}, "failed": {"barrier for electrons": "an error in a change of 1.63 eV, against a bar of 0.50 and 1.60 for predicting no change"}}, "known_limit": "Against 12 measured cases on GaN and SiC, ten of this method's conduction edges were within about 0.8 eV, as often high as low. MgO's was about 3 eV too low, and that of an oxide of Al and Ti 1.5 eV too high. So a change in the barrier for electrons between insulators was no better than predicting none.", "caveats": ["By our own rule, a cell is partly crystallised if its cations' strongest Bragg peak is over half a perfect crystal's. Glassy ones have 0.15 to 0.4 of it, and some lie between.", "The hybrid's gaps of these glasses can miss those of real films by about 2 eV either way. Silica's is 9.9 eV against a measured 8.9 (Afanas'ev and Stesmans, 2000), and MgO's barriers on GaN are 2.3 eV for holes and 0.1 for electrons, against a measured 1.2 and 2.8 (Supardan and colleagues, 2019)."], "quench_ps": 14.4, "partly_crystallised": false, "strongest_bragg_peak_of_the_cations": 0.172, "barriers_ev": {"electrons": 2.965, "holes": 1.371}, "r2scan_gap_at_one_k_point_ev": 2.012, "largest_force_left_ev_angstrom": 0.087, "structure_from_learned_potential": {"lattice_angstrom": [[9.567, 5.524, 0.0], [-9.567, 5.524, 0.0], [0.0, 0.0, 46.911]], "sites_fractional": [["Ga", 0.9938, 0.5023, 0.5988], ["Ga", 0.1624, 0.8337, 0.5974], ["Ga", 0.9947, 0.9958, 0.5941], ["Ga", 0.1666, 0.3352, 0.5971], ["Ga", 0.3318, 0.669, 0.5985], ["Ga", 0.3229, 0.1659, 0.5992], ["Ga", 0.5014, 0.506, 0.6002], ["Ga", 0.6682, 0.8348, 0.6007], ["Ga", 0.493, 0.0007, 0.5975], ["Ga", 0.6594, 0.33, 0.6], ["Ga", 0.8308, 0.6632, 0.5931], ["Ga", 0.8239, 0.1665, 0.5986], ["N", 0.164, 0.6663, 0.5847], ["N", 0.3271, 0.003, 0.5841], ["N", 0.1609, 0.1669, 0.5832], ["N", 0.3349, 0.5041, 0.5846], ["N", 0.501, 0.835, 0.5856], ["N", 0.4934, 0.3341, 0.5865], ["N", 0.6641, 0.6688, 0.5843], ["N", 0.8282, 0.0021, 0.5842], ["N", 0.6605, 0.1671, 0.5843], ["N", 0.8249, 0.4912, 0.5833], ["N", 0.9978, 0.8301, 0.5821], ["N", 0.9961, 0.3345, 0.5863], ["Ga", 0.1664, 0.6664, 0.543], ["Ga", 0.3327, 0.0009, 0.5428], ["Ga", 0.167, 0.1672, 0.5422], ["Ga", 0.3344, 0.5011, 0.5431], ["Ga", 0.5008, 0.8336, 0.5435], ["Ga", 0.4994, 0.3336, 0.5439], ["Ga", 0.6651, 0.6672, 0.5427], ["Ga", 0.8314, 0.9999, 0.5428], ["Ga", 0.6659, 0.1671, 0.5429], ["Ga", 0.832, 0.4973, 0.5422], ["Ga", 0.0007, 0.8331, 0.5413], ["Ga", 0.9993, 0.3334, 0.5435], ["N", 0.0, 0.5, 0.5291], ["N", 0.1667, 0.8333, 0.5291], ["N", 0.0, 0.0, 0.5291], ["N", 0.1667, 0.3333, 0.5291], ["N", 0.3333, 0.6667, 0.5291], ["N", 0.3333, 0.1667, 0.5291], ["N", 0.5, 0.5, 0.5291], ["N", 0.6667, 0.8333, 0.5291], ["N", 0.5, 0.0, 0.5291], ["N", 0.6667, 0.3333, 0.5291], ["N", 0.8333, 0.6667, 0.5291], ["N", 0.8333, 0.1667, 0.5291], ["Ga", 0.0, 0.5, 0.4874], ["Ga", 0.1667, 0.8333, 0.4874], ["Ga", 0.0, 0.0, 0.4874], ["Ga", 0.1667, 0.3333, 0.4874], ["Ga", 0.3333, 0.6667, 0.4874], ["Ga", 0.3333, 0.1667, 0.4874], ["Ga", 0.5, 0.5, 0.4874], ["Ga", 0.6667, 0.8333, 0.4874], ["Ga", 0.5, 0.0, 0.4874], ["Ga", 0.6667, 0.3333, 0.4874], ["Ga", 0.8333, 0.6667, 0.4874], ["Ga", 0.8333, 0.1667, 0.4874], ["N", 0.1667, 0.6667, 0.4737], ["N", 0.3333, 1.0, 0.4737], ["N", 0.1667, 0.1667, 0.4737], ["N", 0.3333, 0.5, 0.4737], ["N", 0.5, 0.8333, 0.4737], ["N", 0.5, 0.3333, 0.4737], ["N", 0.6667, 0.6667, 0.4737], ["N", 0.8333, 1.0, 0.4737], ["N", 0.6667, 0.1667, 0.4737], ["N", 0.8333, 0.5, 0.4737], ["N", 0.0, 0.8333, 0.4737], ["N", 1.0, 0.3333, 0.4737], ["Ga", 0.1667, 0.6667, 0.432], ["Ga", 0.3333, 1.0, 0.432], ["Ga", 0.1667, 0.1667, 0.432], ["Ga", 0.3333, 0.5, 0.432], ["Ga", 0.5, 0.8333, 0.432], ["Ga", 0.5, 0.3333, 0.432], ["Ga", 0.6667, 0.6667, 0.432], ["Ga", 0.8333, 1.0, 0.432], ["Ga", 0.6667, 0.1667, 0.432], ["Ga", 0.8333, 0.5, 0.432], ["Ga", 0.0, 0.8333, 0.432], ["Ga", 1.0, 0.3333, 0.432], ["N", 0.0, 0.5, 0.4184], ["N", 0.1667, 0.8333, 0.4184], ["N", 0.0, 0.0, 0.4184], ["N", 0.1667, 0.3333, 0.4184], ["N", 0.3333, 0.6667, 0.4184], ["N", 0.3333, 0.1667, 0.4184], ["N", 0.5, 0.5, 0.4184], ["N", 0.6667, 0.8333, 0.4184], ["N", 0.5, 0.0, 0.4184], ["N", 0.6667, 0.3333, 0.4184], ["N", 0.8333, 0.6667, 0.4184], ["N", 0.8333, 0.1667, 0.4184], ["Ga", 0.0, 0.5, 0.3766], ["Ga", 0.1667, 0.8333, 0.3766], ["Ga", 0.0, 0.0, 0.3766], ["Ga", 0.1667, 0.3333, 0.3766], ["Ga", 0.3333, 0.6667, 0.3766], ["Ga", 0.3333, 0.1667, 0.3766], ["Ga", 0.5, 0.5, 0.3766], ["Ga", 0.6667, 0.8333, 0.3766], ["Ga", 0.5, 0.0, 0.3766], ["Ga", 0.6667, 0.3333, 0.3766], ["Ga", 0.8333, 0.6667, 0.3766], ["Ga", 0.8333, 0.1667, 0.3766], ["N", 0.1667, 0.6667, 0.363], ["N", 0.3333, 1.0, 0.363], ["N", 0.1667, 0.1667, 0.363], ["N", 0.3333, 0.5, 0.363], ["N", 0.5, 0.8333, 0.363], ["N", 0.5, 0.3333, 0.363], ["N", 0.6667, 0.6667, 0.363], ["N", 0.8333, 1.0, 0.363], ["N", 0.6667, 0.1667, 0.363], ["N", 0.8333, 0.5, 0.363], ["N", 0.0, 0.8333, 0.363], ["N", 1.0, 0.3333, 0.363], ["H", 0.3333, 1.0, 0.3413], ["H", 0.1667, 0.1667, 0.3413], ["H", 0.3333, 0.5, 0.3413], ["H", 0.5, 0.8333, 0.3413], ["H", 0.6667, 0.6667, 0.3413], ["H", 0.6667, 0.1667, 0.3413], ["H", 0.8333, 0.5, 0.3413], ["H", 0.0, 0.8333, 0.3413], ["H", 1.0, 0.3333, 0.3413], ["Ga", 0.999, 0.488, 1.0], ["Ga", 0.1671, 0.8262, 1.0], ["Ga", 0.9986, 0.9927, 0.0021], ["Ga", 0.1675, 0.3244, 0.9989], ["Ga", 0.332, 0.6692, 0.0002], ["Ga", 0.3282, 0.1579, 0.9987], ["Ga", 0.5007, 0.4978, 0.0063], ["Ga", 0.6738, 0.8369, 0.9984], ["Ga", 0.5033, 0.005, 0.0006], ["Ga", 0.6704, 0.3316, 0.9973], ["Ga", 0.8354, 0.6598, 0.9999], ["Ga", 0.8389, 0.1669, 0.0027], ["N", 0.1618, 0.6589, 0.0141], ["N", 0.3297, 0.9951, 0.014], ["N", 0.1664, 0.16, 0.0142], ["N", 0.3335, 0.4995, 0.0124], ["N", 0.5053, 0.8352, 0.0122], ["N", 0.4991, 0.3278, 0.0118], ["N", 0.6685, 0.6663, 0.0127], ["N", 0.8342, 0.9969, 0.0149], ["N", 0.6724, 0.1708, 0.0144], ["N", 0.8337, 0.4934, 0.0136], ["N", 1.0, 0.8253, 0.0138], ["N", 0.0093, 0.3306, 0.0153], ["Ga", 0.1651, 0.6655, 0.0553], ["Ga", 0.3324, 0.9992, 0.0552], ["Ga", 0.1667, 0.1661, 0.0554], ["Ga", 0.3311, 0.4997, 0.0555], ["Ga", 0.5014, 0.8343, 0.0547], ["Ga", 0.5002, 0.3302, 0.0553], ["Ga", 0.6689, 0.6688, 0.0556], ["Ga", 0.8334, 0.9998, 0.0559], ["Ga", 0.6677, 0.1679, 0.0555], ["Ga", 0.8335, 0.4985, 0.055], ["Ga", 0.0006, 0.8321, 0.0554], ["Ga", 0.0016, 0.3335, 0.0559], ["N", 0.0, 0.5, 0.069], ["N", 0.1667, 0.8333, 0.069], ["N", 0.0, 0.0, 0.069], ["N", 0.1667, 0.3333, 0.069], ["N", 0.3333, 0.6667, 0.069], ["N", 0.3333, 0.1667, 0.069], ["N", 0.5, 0.5, 0.069], ["N", 0.6667, 0.8333, 0.069], ["N", 0.5, 0.0, 0.069], ["N", 0.6667, 0.3333, 0.069], ["N", 0.8333, 0.6667, 0.069], ["N", 0.8333, 0.1667, 0.069], ["Ga", 0.0, 0.5, 0.1107], ["Ga", 0.1667, 0.8333, 0.1107], ["Ga", 0.0, 0.0, 0.1107], ["Ga", 0.1667, 0.3333, 0.1107], ["Ga", 0.3333, 0.6667, 0.1107], ["Ga", 0.3333, 0.1667, 0.1107], ["Ga", 0.5, 0.5, 0.1107], ["Ga", 0.6667, 0.8333, 0.1107], ["Ga", 0.5, 0.0, 0.1107], ["Ga", 0.6667, 0.3333, 0.1107], ["Ga", 0.8333, 0.6667, 0.1107], ["Ga", 0.8333, 0.1667, 0.1107], ["N", 0.1667, 0.6667, 0.1244], ["N", 0.3333, 1.0, 0.1244], ["N", 0.1667, 0.1667, 0.1244], ["N", 0.3333, 0.5, 0.1244], ["N", 0.5, 0.8333, 0.1244], ["N", 0.5, 0.3333, 0.1244], ["N", 0.6667, 0.6667, 0.1244], ["N", 0.8333, 1.0, 0.1244], ["N", 0.6667, 0.1667, 0.1244], ["N", 0.8333, 0.5, 0.1244], ["N", 0.0, 0.8333, 0.1244], ["N", 1.0, 0.3333, 0.1244], ["Ga", 0.1667, 0.6667, 0.1661], ["Ga", 0.3333, 1.0, 0.1661], ["Ga", 0.1667, 0.1667, 0.1661], ["Ga", 0.3333, 0.5, 0.1661], ["Ga", 0.5, 0.8333, 0.1661], ["Ga", 0.5, 0.3333, 0.1661], ["Ga", 0.6667, 0.6667, 0.1661], ["Ga", 0.8333, 1.0, 0.1661], ["Ga", 0.6667, 0.1667, 0.1661], ["Ga", 0.8333, 0.5, 0.1661], ["Ga", 0.0, 0.8333, 0.1661], ["Ga", 1.0, 0.3333, 0.1661], ["N", 0.0, 0.5, 0.1797], ["N", 0.1667, 0.8333, 0.1797], ["N", 0.0, 0.0, 0.1797], ["N", 0.1667, 0.3333, 0.1797], ["N", 0.3333, 0.6667, 0.1797], ["N", 0.3333, 0.1667, 0.1797], ["N", 0.5, 0.5, 0.1797], ["N", 0.6667, 0.8333, 0.1797], ["N", 0.5, 0.0, 0.1797], ["N", 0.6667, 0.3333, 0.1797], ["N", 0.8333, 0.6667, 0.1797], ["N", 0.8333, 0.1667, 0.1797], ["Ga", 0.0, 0.5, 0.2215], ["Ga", 0.1667, 0.8333, 0.2215], ["Ga", 0.0, 0.0, 0.2215], ["Ga", 0.1667, 0.3333, 0.2215], ["Ga", 0.3333, 0.6667, 0.2215], ["Ga", 0.3333, 0.1667, 0.2215], ["Ga", 0.5, 0.5, 0.2215], ["Ga", 0.6667, 0.8333, 0.2215], ["Ga", 0.5, 0.0, 0.2215], ["Ga", 0.6667, 0.3333, 0.2215], ["Ga", 0.8333, 0.6667, 0.2215], ["Ga", 0.8333, 0.1667, 0.2215], ["N", 0.1667, 0.6667, 0.2351], ["N", 0.3333, 1.0, 0.2351], ["N", 0.1667, 0.1667, 0.2351], ["N", 0.3333, 0.5, 0.2351], ["N", 0.5, 0.8333, 0.2351], ["N", 0.5, 0.3333, 0.2351], ["N", 0.6667, 0.6667, 0.2351], ["N", 0.8333, 1.0, 0.2351], ["N", 0.6667, 0.1667, 0.2351], ["N", 0.8333, 0.5, 0.2351], ["N", 0.0, 0.8333, 0.2351], ["N", 1.0, 0.3333, 0.2351], ["H", 0.3333, 1.0, 0.2568], ["H", 0.1667, 0.1667, 0.2568], ["H", 0.3333, 0.5, 0.2568], ["H", 0.5, 0.8333, 0.2568], ["H", 0.6667, 0.6667, 0.2568], ["H", 0.6667, 0.1667, 0.2568], ["H", 0.8333, 0.5, 0.2568], ["H", 0.0, 0.8333, 0.2568], ["H", 1.0, 0.3333, 0.2568], ["O", 0.5102, 0.029, 0.7865], ["O", 0.3217, 0.2259, 0.8575], ["O", 0.1038, 0.8363, 0.7429], ["O", 0.3442, 0.0301, 0.9114], ["O", 0.3783, 0.4835, 0.7209], ["O", 0.0908, 0.7309, 0.7903], ["O", 0.7975, 0.6269, 0.8755], ["B", 0.9088, 0.5894, 0.6483], ["B", 0.1607, 0.7714, 0.7605], ["O", 0.0554, 0.0503, 0.789], ["B", 0.8966, 0.452, 0.8126], ["O", 0.6401, 0.1826, 0.9079], ["B", 0.7468, 0.0242, 0.8507], ["O", 0.779, 0.9896, 0.8765], ["O", 0.786, 0.2068, 0.6989], ["O", 0.3314, 0.6718, 0.6382], ["B", 0.8302, 0.3448, 0.7022], ["O", 0.9533, 0.297, 0.9215], ["O", 0.4824, 0.8506, 0.9103], ["Sc", 0.3632, 0.285, 0.7862], ["Sc", 0.1304, 0.0267, 0.7529], ["B", 0.1021, 0.5162, 0.6919], ["Sc", 0.5202, 0.3545, 0.6655], ["Sc", 0.9826, 0.2799, 0.8289], ["O", 0.2126, 0.2667, 0.7568], ["Sc", 0.8743, 0.037, 0.6549], ["O", 0.8423, 0.0613, 0.8284], ["Sc", 0.6927, 0.6318, 0.7649], ["O", 0.121, 0.2512, 0.8558], ["O", 0.9487, 0.8553, 0.6888], ["O", 0.9717, 0.5226, 0.6374], ["O", 0.0959, 0.1564, 0.6706], ["O", 0.1654, 0.4419, 0.6868], ["O", 0.8831, 0.7538, 0.7856], ["B", 0.2062, 0.2054, 0.9463], ["Sc", 0.4871, 0.0145, 0.8822], ["B", 0.4274, 0.2163, 0.8445], ["Sc", 0.1696, 0.5695, 0.786], ["B", 0.3826, 0.9945, 0.7743], ["O", 0.6509, 0.7571, 0.7946], ["O", 0.5078, 0.1744, 0.8583], ["O", 0.8002, 0.3122, 0.8155], ["Sc", 0.4904, 0.5826, 0.8139], ["O", 0.9031, 0.2717, 0.8684], ["O", 0.5962, 0.6005, 0.8493], ["B", 0.732, 0.5088, 0.7074], ["B", 0.2477, 0.2821, 0.8445], ["O", 0.6241, 0.0253, 0.8471], ["B", 0.221, 0.2488, 0.6532], ["O", 0.7245, 0.8621, 0.9596], ["O", 0.867, 0.1816, 0.9647], ["O", 0.278, 0.1645, 0.6388], ["O", 0.9671, 0.4554, 0.7049], ["B", 0.7759, 0.5126, 0.9465], ["Sc", 0.5465, 0.8389, 0.7705], ["B", 0.9498, 0.6829, 0.7928], ["O", 0.9329, 0.9612, 0.7335], ["O", 0.9805, 0.9608, 0.9633], ["O", 0.3713, 0.6547, 0.7939], ["O", 0.0115, 0.2413, 0.7367], ["Sc", 0.9789, 0.1593, 0.8945], ["O", 0.6774, 0.3793, 0.957], ["O", 0.2311, 0.7263, 0.919], ["O", 0.2606, 0.9521, 0.6875], ["Sc", 0.4957, 0.1765, 0.9358], ["O", 0.8995, 0.6187, 0.676], ["B", 0.6739, 0.6357, 0.8732], ["O", 0.7886, 0.1401, 0.6381], ["O", 0.978, 0.4359, 0.9621], ["O", 0.2616, 0.1333, 0.7148], ["Sc", 0.3141, 0.8297, 0.6601], ["O", 0.8246, 0.6307, 0.9615], ["B", 0.9001, 0.9206, 0.7061], ["O", 0.4634, 0.2384, 0.8164], ["O", 0.8043, 0.954, 0.6942], ["Sc", 0.2098, 0.2968, 0.7104], ["Sc", 0.6138, 0.1266, 0.6628], ["B", 0.9369, 0.3057, 0.9509], ["O", 0.8018, 0.5923, 0.7302], ["O", 0.5097, 0.9226, 0.6817], ["O", 0.3292, 0.8223, 0.8738], ["O", 0.3148, 0.6911, 0.9626], ["O", 0.2086, 0.3491, 0.6354], ["O", 0.5788, 0.917, 0.7289], ["Sc", 0.0191, 0.6809, 0.7133], ["Sc", 0.3476, 0.5316, 0.6622], ["O", 0.9815, 0.7767, 0.9087], ["Sc", 0.6656, 0.8556, 0.9109], ["O", 0.706, 0.8351, 0.6399], ["O", 0.3313, 0.3384, 0.6741], ["O", 0.1645, 0.6585, 0.6882], ["O", 0.633, 0.3029, 0.6396], ["B", 0.8728, 0.656, 0.9006], ["O", 0.1629, 0.8425, 0.6366], ["O", 0.4728, 0.706, 0.6989], ["O", 0.5085, 0.0779, 0.9663], ["O", 0.1833, 0.8165, 0.96], ["O", 0.3049, 0.3666, 0.8209], ["O", 0.1265, 0.6361, 0.7487], ["O", 0.4675, 0.1738, 0.6878], ["O", 0.6392, 0.5301, 0.6909], ["O", 0.8711, 0.9919, 0.9229], ["B", 0.343, 0.7869, 0.9003], ["O", 0.7544, 0.0047, 0.7704], ["O", 0.299, 0.1608, 0.9585], ["O", 0.6397, 0.6824, 0.8974], ["O", 0.5303, 0.4726, 0.7834], ["O", 0.1484, 0.1448, 0.9207], ["O", 0.8192, 0.5231, 0.9175], ["O", 0.0306, 0.4896, 0.8207], ["B", 0.2447, 0.7415, 0.948], ["Sc", 0.1221, 0.973, 0.6598], ["Sc", 0.6025, 0.158, 0.8193], ["B", 0.4719, 0.6185, 0.7218], ["B", 0.3335, 0.0878, 0.6978], ["Sc", 0.739, 0.6959, 0.6612], ["O", 0.3307, 0.084, 0.7712], ["O", 0.528, 0.5307, 0.6406], ["B", 0.0941, 0.2815, 0.7607], ["Sc", 0.8578, 0.9398, 0.7955], ["O", 0.3116, 0.8566, 0.7655], ["O", 0.0777, 0.3477, 0.7838], ["Sc", 0.1504, 0.9421, 0.926], ["O", 0.9793, 0.9664, 0.6324], ["O", 0.86, 0.5447, 0.8018], ["O", 0.7265, 0.3812, 0.7029], ["O", 0.8317, 0.6371, 0.632], ["B", 0.5248, 0.8531, 0.7036], ["B", 0.8632, 0.9435, 0.9497], ["O", 0.4653, 0.9987, 0.6359], ["Sc", 0.8072, 0.071, 0.7306], ["O", 0.5684, 0.6853, 0.7428], ["O", 0.1853, 0.3007, 0.9605], ["Sc", 0.8224, 0.3346, 0.8982]]}, "structure_after_r2scan": {"lattice_angstrom": [[9.567, 5.524, 0.0], [-9.567, 5.524, 0.0], [0.0, 0.0, 46.911]], "sites_fractional": [["Ga", 0.9956, 0.503, 0.5993], ["Ga", 0.1644, 0.8338, 0.5973], ["Ga", 0.9961, 0.9969, 0.5934], ["Ga", 0.1685, 0.3356, 0.5973], ["Ga", 0.3328, 0.6684, 0.5993], ["Ga", 0.323, 0.1653, 0.5991], ["Ga", 0.5021, 0.5058, 0.6006], ["Ga", 0.6694, 0.8363, 0.6003], ["Ga", 0.4941, 0.0003, 0.5975], ["Ga", 0.6595, 0.3298, 0.6001], ["Ga", 0.8331, 0.6637, 0.5941], ["Ga", 0.8253, 0.1668, 0.5988], ["N", 0.1654, 0.6662, 0.5849], ["N", 0.3288, 0.0033, 0.584], ["N", 0.1625, 0.1678, 0.5829], ["N", 0.3364, 0.5047, 0.5848], ["N", 0.5012, 0.8345, 0.5856], ["N", 0.4941, 0.3342, 0.5866], ["N", 0.6663, 0.669, 0.5847], ["N", 0.8289, 0.0028, 0.5839], ["N", 0.6615, 0.1674, 0.5845], ["N", 0.8261, 0.4918, 0.5837], ["N", 0.999, 0.8299, 0.5822], ["N", 0.9977, 0.3352, 0.5866], ["Ga", 0.1667, 0.6664, 0.5432], ["Ga", 0.3328, 0.0009, 0.5428], ["Ga", 0.1673, 0.1675, 0.5421], ["Ga", 0.3348, 0.5014, 0.5433], ["Ga", 0.5005, 0.8333, 0.5436], ["Ga", 0.4994, 0.3338, 0.544], ["Ga", 0.6656, 0.6671, 0.5431], ["Ga", 0.8314, 0.0002, 0.5427], ["Ga", 0.666, 0.1672, 0.5431], ["Ga", 0.8321, 0.4976, 0.5426], ["Ga", 0.0006, 0.8327, 0.5415], ["Ga", 0.9995, 0.3336, 0.5438], ["N", 0.0, 0.5, 0.5291], ["N", 0.1667, 0.8333, 0.5291], ["N", 0.0, 0.0, 0.5291], ["N", 0.1667, 0.3333, 0.5291], ["N", 0.3333, 0.6667, 0.5291], ["N", 0.3333, 0.1667, 0.5291], ["N", 0.5, 0.5, 0.5291], ["N", 0.6667, 0.8333, 0.5291], ["N", 0.5, 0.0, 0.5291], ["N", 0.6667, 0.3333, 0.5291], ["N", 0.8333, 0.6667, 0.5291], ["N", 0.8333, 0.1667, 0.5291], ["Ga", 0.0, 0.5, 0.4874], ["Ga", 0.1667, 0.8333, 0.4874], ["Ga", 0.0, 0.0, 0.4874], ["Ga", 0.1667, 0.3333, 0.4874], ["Ga", 0.3333, 0.6667, 0.4874], ["Ga", 0.3333, 0.1667, 0.4874], ["Ga", 0.5, 0.5, 0.4874], ["Ga", 0.6667, 0.8333, 0.4874], ["Ga", 0.5, 0.0, 0.4874], ["Ga", 0.6667, 0.3333, 0.4874], ["Ga", 0.8333, 0.6667, 0.4874], ["Ga", 0.8333, 0.1667, 0.4874], ["N", 0.1667, 0.6667, 0.4737], ["N", 0.3333, 1.0, 0.4737], ["N", 0.1667, 0.1667, 0.4737], ["N", 0.3333, 0.5, 0.4737], ["N", 0.5, 0.8333, 0.4737], ["N", 0.5, 0.3333, 0.4737], ["N", 0.6667, 0.6667, 0.4737], ["N", 0.8333, 1.0, 0.4737], ["N", 0.6667, 0.1667, 0.4737], ["N", 0.8333, 0.5, 0.4737], ["N", 0.0, 0.8333, 0.4737], ["N", 1.0, 0.3333, 0.4737], ["Ga", 0.1667, 0.6667, 0.432], ["Ga", 0.3333, 1.0, 0.432], ["Ga", 0.1667, 0.1667, 0.432], ["Ga", 0.3333, 0.5, 0.432], ["Ga", 0.5, 0.8333, 0.432], ["Ga", 0.5, 0.3333, 0.432], ["Ga", 0.6667, 0.6667, 0.432], ["Ga", 0.8333, 1.0, 0.432], ["Ga", 0.6667, 0.1667, 0.432], ["Ga", 0.8333, 0.5, 0.432], ["Ga", 0.0, 0.8333, 0.432], ["Ga", 1.0, 0.3333, 0.432], ["N", 0.0, 0.5, 0.4184], ["N", 0.1667, 0.8333, 0.4184], ["N", 0.0, 0.0, 0.4184], ["N", 0.1667, 0.3333, 0.4184], ["N", 0.3333, 0.6667, 0.4184], ["N", 0.3333, 0.1667, 0.4184], ["N", 0.5, 0.5, 0.4184], ["N", 0.6667, 0.8333, 0.4184], ["N", 0.5, 0.0, 0.4184], ["N", 0.6667, 0.3333, 0.4184], ["N", 0.8333, 0.6667, 0.4184], ["N", 0.8333, 0.1667, 0.4184], ["Ga", 0.0, 0.5, 0.3766], ["Ga", 0.1667, 0.8333, 0.3766], ["Ga", 0.0, 0.0, 0.3766], ["Ga", 0.1667, 0.3333, 0.3766], ["Ga", 0.3333, 0.6667, 0.3766], ["Ga", 0.3333, 0.1667, 0.3766], ["Ga", 0.5, 0.5, 0.3766], ["Ga", 0.6667, 0.8333, 0.3766], ["Ga", 0.5, 0.0, 0.3766], ["Ga", 0.6667, 0.3333, 0.3766], ["Ga", 0.8333, 0.6667, 0.3766], ["Ga", 0.8333, 0.1667, 0.3766], ["N", 0.1667, 0.6667, 0.363], ["N", 0.3333, 1.0, 0.363], ["N", 0.1667, 0.1667, 0.363], ["N", 0.3333, 0.5, 0.363], ["N", 0.5, 0.8333, 0.363], ["N", 0.5, 0.3333, 0.363], ["N", 0.6667, 0.6667, 0.363], ["N", 0.8333, 1.0, 0.363], ["N", 0.6667, 0.1667, 0.363], ["N", 0.8333, 0.5, 0.363], ["N", 0.0, 0.8333, 0.363], ["N", 1.0, 0.3333, 0.363], ["H", 0.3333, 1.0, 0.3413], ["H", 0.1667, 0.1667, 0.3413], ["H", 0.3333, 0.5, 0.3413], ["H", 0.5, 0.8333, 0.3413], ["H", 0.6667, 0.6667, 0.3413], ["H", 0.6667, 0.1667, 0.3413], ["H", 0.8333, 0.5, 0.3413], ["H", 0.0, 0.8333, 0.3413], ["H", 1.0, 0.3333, 0.3413], ["Ga", 0.001, 0.491, 0.9999], ["Ga", 0.1691, 0.8294, 0.9998], ["Ga", 0.0009, 0.9955, 0.0021], ["Ga", 0.1697, 0.3272, 0.9988], ["Ga", 0.3336, 0.6721, 0.9996], ["Ga", 0.3299, 0.1605, 0.9985], ["Ga", 0.5022, 0.5005, 0.0059], ["Ga", 0.6766, 0.8405, 0.9981], ["Ga", 0.5049, 0.0075, 0.0001], ["Ga", 0.6724, 0.3348, 0.9974], ["Ga", 0.8367, 0.6622, 0.9999], ["Ga", 0.8405, 0.17, 0.0022], ["N", 0.1639, 0.6621, 0.0139], ["N", 0.3319, 0.9982, 0.0139], ["N", 0.1685, 0.1627, 0.0143], ["N", 0.335, 0.5025, 0.0123], ["N", 0.5072, 0.8377, 0.0119], ["N", 0.5008, 0.3305, 0.0118], ["N", 0.6702, 0.6691, 0.0127], ["N", 0.8365, 0.0004, 0.0148], ["N", 0.6742, 0.1734, 0.0142], ["N", 0.8356, 0.4961, 0.0137], ["N", 0.0018, 0.8277, 0.0137], ["N", 0.0112, 0.3333, 0.0152], ["Ga", 0.1653, 0.6659, 0.0552], ["Ga", 0.3326, 0.9996, 0.0551], ["Ga", 0.1669, 0.1664, 0.0554], ["Ga", 0.3312, 0.5001, 0.0553], ["Ga", 0.5017, 0.8347, 0.0544], ["Ga", 0.5003, 0.3306, 0.0552], ["Ga", 0.669, 0.6692, 0.0555], ["Ga", 0.8336, 0.0003, 0.0557], ["Ga", 0.6679, 0.1682, 0.0553], ["Ga", 0.8337, 0.4988, 0.0549], ["Ga", 0.0009, 0.8324, 0.0553], ["Ga", 0.0017, 0.3337, 0.0557], ["N", 0.0, 0.5, 0.069], ["N", 0.1667, 0.8333, 0.069], ["N", 0.0, 0.0, 0.069], ["N", 0.1667, 0.3333, 0.069], ["N", 0.3333, 0.6667, 0.069], ["N", 0.3333, 0.1667, 0.069], ["N", 0.5, 0.5, 0.069], ["N", 0.6667, 0.8333, 0.069], ["N", 0.5, 0.0, 0.069], ["N", 0.6667, 0.3333, 0.069], ["N", 0.8333, 0.6667, 0.069], ["N", 0.8333, 0.1667, 0.069], ["Ga", 0.0, 0.5, 0.1107], ["Ga", 0.1667, 0.8333, 0.1107], ["Ga", 0.0, 0.0, 0.1107], ["Ga", 0.1667, 0.3333, 0.1107], ["Ga", 0.3333, 0.6667, 0.1107], ["Ga", 0.3333, 0.1667, 0.1107], ["Ga", 0.5, 0.5, 0.1107], ["Ga", 0.6667, 0.8333, 0.1107], ["Ga", 0.5, 0.0, 0.1107], ["Ga", 0.6667, 0.3333, 0.1107], ["Ga", 0.8333, 0.6667, 0.1107], ["Ga", 0.8333, 0.1667, 0.1107], ["N", 0.1667, 0.6667, 0.1244], ["N", 0.3333, 1.0, 0.1244], ["N", 0.1667, 0.1667, 0.1244], ["N", 0.3333, 0.5, 0.1244], ["N", 0.5, 0.8333, 0.1244], ["N", 0.5, 0.3333, 0.1244], ["N", 0.6667, 0.6667, 0.1244], ["N", 0.8333, 1.0, 0.1244], ["N", 0.6667, 0.1667, 0.1244], ["N", 0.8333, 0.5, 0.1244], ["N", 0.0, 0.8333, 0.1244], ["N", 1.0, 0.3333, 0.1244], ["Ga", 0.1667, 0.6667, 0.1661], ["Ga", 0.3333, 1.0, 0.1661], ["Ga", 0.1667, 0.1667, 0.1661], ["Ga", 0.3333, 0.5, 0.1661], ["Ga", 0.5, 0.8333, 0.1661], ["Ga", 0.5, 0.3333, 0.1661], ["Ga", 0.6667, 0.6667, 0.1661], ["Ga", 0.8333, 1.0, 0.1661], ["Ga", 0.6667, 0.1667, 0.1661], ["Ga", 0.8333, 0.5, 0.1661], ["Ga", 0.0, 0.8333, 0.1661], ["Ga", 1.0, 0.3333, 0.1661], ["N", 0.0, 0.5, 0.1797], ["N", 0.1667, 0.8333, 0.1797], ["N", 0.0, 0.0, 0.1797], ["N", 0.1667, 0.3333, 0.1797], ["N", 0.3333, 0.6667, 0.1797], ["N", 0.3333, 0.1667, 0.1797], ["N", 0.5, 0.5, 0.1797], ["N", 0.6667, 0.8333, 0.1797], ["N", 0.5, 0.0, 0.1797], ["N", 0.6667, 0.3333, 0.1797], ["N", 0.8333, 0.6667, 0.1797], ["N", 0.8333, 0.1667, 0.1797], ["Ga", 0.0, 0.5, 0.2215], ["Ga", 0.1667, 0.8333, 0.2215], ["Ga", 0.0, 0.0, 0.2215], ["Ga", 0.1667, 0.3333, 0.2215], ["Ga", 0.3333, 0.6667, 0.2215], ["Ga", 0.3333, 0.1667, 0.2215], ["Ga", 0.5, 0.5, 0.2215], ["Ga", 0.6667, 0.8333, 0.2215], ["Ga", 0.5, 0.0, 0.2215], ["Ga", 0.6667, 0.3333, 0.2215], ["Ga", 0.8333, 0.6667, 0.2215], ["Ga", 0.8333, 0.1667, 0.2215], ["N", 0.1667, 0.6667, 0.2351], ["N", 0.3333, 1.0, 0.2351], ["N", 0.1667, 0.1667, 0.2351], ["N", 0.3333, 0.5, 0.2351], ["N", 0.5, 0.8333, 0.2351], ["N", 0.5, 0.3333, 0.2351], ["N", 0.6667, 0.6667, 0.2351], ["N", 0.8333, 1.0, 0.2351], ["N", 0.6667, 0.1667, 0.2351], ["N", 0.8333, 0.5, 0.2351], ["N", 0.0, 0.8333, 0.2351], ["N", 1.0, 0.3333, 0.2351], ["H", 0.3333, 1.0, 0.2568], ["H", 0.1667, 0.1667, 0.2568], ["H", 0.3333, 0.5, 0.2568], ["H", 0.5, 0.8333, 0.2568], ["H", 0.6667, 0.6667, 0.2568], ["H", 0.6667, 0.1667, 0.2568], ["H", 0.8333, 0.5, 0.2568], ["H", 0.0, 0.8333, 0.2568], ["H", 1.0, 0.3333, 0.2568], ["O", 0.5183, 0.0436, 0.7865], ["O", 0.3381, 0.243, 0.8584], ["O", 0.1112, 0.8414, 0.7434], ["O", 0.3532, 0.043, 0.9107], ["O", 0.3903, 0.4951, 0.7148], ["O", 0.1006, 0.7426, 0.7914], ["O", 0.8023, 0.6364, 0.8769], ["B", 0.9241, 0.6021, 0.6494], ["B", 0.17, 0.7806, 0.7617], ["O", 0.0602, 0.0654, 0.7878], ["B", 0.9067, 0.4619, 0.813], ["O", 0.65, 0.1911, 0.9083], ["B", 0.7563, 0.0382, 0.851], ["O", 0.7865, 0.0041, 0.8771], ["O", 0.7853, 0.2151, 0.7002], ["O", 0.3352, 0.6708, 0.639], ["B", 0.8335, 0.353, 0.7025], ["O", 0.9604, 0.3056, 0.9214], ["O", 0.4913, 0.8673, 0.9102], ["Sc", 0.3685, 0.2927, 0.7865], ["Sc", 0.1328, 0.0305, 0.7524], ["B", 0.1071, 0.5139, 0.6927], ["Sc", 0.5321, 0.3626, 0.6672], ["Sc", 0.9953, 0.2904, 0.8287], ["O", 0.2263, 0.2842, 0.7561], ["Sc", 0.8788, 0.0387, 0.6553], ["O", 0.8531, 0.0732, 0.8291], ["Sc", 0.699, 0.6401, 0.7655], ["O", 0.1305, 0.2586, 0.8566], ["O", 0.9255, 0.8675, 0.6844], ["O", 0.9789, 0.5283, 0.6379], ["O", 0.0998, 0.157, 0.6706], ["O", 0.1603, 0.4323, 0.6862], ["O", 0.8934, 0.7649, 0.7861], ["B", 0.2119, 0.2119, 0.9462], ["Sc", 0.498, 0.0295, 0.8816], ["B", 0.4435, 0.234, 0.8451], ["Sc", 0.1811, 0.5838, 0.7881], ["B", 0.3889, 0.0052, 0.7748], ["O", 0.6587, 0.7628, 0.7948], ["O", 0.5295, 0.1983, 0.8588], ["O", 0.8121, 0.3214, 0.8143], ["Sc", 0.498, 0.592, 0.8149], ["O", 0.9122, 0.2832, 0.8682], ["O", 0.6024, 0.6079, 0.8504], ["B", 0.7418, 0.5229, 0.7079], ["B", 0.2588, 0.2934, 0.8455], ["O", 0.6331, 0.0374, 0.8467], ["B", 0.2246, 0.246, 0.6529], ["O", 0.7318, 0.8709, 0.9595], ["O", 0.8706, 0.1879, 0.9643], ["O", 0.2729, 0.1567, 0.6381], ["O", 0.9724, 0.4591, 0.7061], ["B", 0.7796, 0.5169, 0.9467], ["Sc", 0.5525, 0.8464, 0.7713], ["B", 0.9592, 0.6938, 0.7936], ["O", 0.9356, 0.9646, 0.7322], ["O", 0.9882, 0.9683, 0.9633], ["O", 0.3829, 0.6677, 0.7949], ["O", 0.0182, 0.2478, 0.7377], ["Sc", 0.9877, 0.1694, 0.8946], ["O", 0.6804, 0.3835, 0.9571], ["O", 0.2404, 0.7427, 0.9185], ["O", 0.2583, 0.9531, 0.6873], ["Sc", 0.505, 0.1842, 0.9358], ["O", 0.928, 0.6412, 0.6769], ["B", 0.6796, 0.6458, 0.8744], ["O", 0.7924, 0.1419, 0.6382], ["O", 0.9817, 0.4424, 0.962], ["O", 0.2636, 0.1351, 0.7151], ["Sc", 0.3189, 0.8303, 0.6607], ["O", 0.8253, 0.6351, 0.9616], ["B", 0.8904, 0.9315, 0.7051], ["O", 0.4706, 0.2465, 0.8165], ["O", 0.8005, 0.9771, 0.6956], ["Sc", 0.2141, 0.2979, 0.7098], ["Sc", 0.6167, 0.1283, 0.6629], ["B", 0.9416, 0.3127, 0.9507], ["O", 0.8108, 0.5997, 0.7312], ["O", 0.5101, 0.9341, 0.6836], ["O", 0.341, 0.8361, 0.8731], ["O", 0.3171, 0.696, 0.962], ["O", 0.2152, 0.349, 0.6352], ["O", 0.5825, 0.9258, 0.7306], ["Sc", 0.0325, 0.6799, 0.7152], ["Sc", 0.3513, 0.5294, 0.6636], ["O", 0.9886, 0.7837, 0.9097], ["Sc", 0.6735, 0.8701, 0.9114], ["O", 0.7064, 0.8402, 0.6395], ["O", 0.3361, 0.3337, 0.6735], ["O", 0.1771, 0.6566, 0.69], ["O", 0.633, 0.3043, 0.6397], ["B", 0.8788, 0.6639, 0.9017], ["O", 0.1675, 0.8421, 0.6364], ["O", 0.4879, 0.7231, 0.6988], ["O", 0.5115, 0.0785, 0.9657], ["O", 0.19, 0.8263, 0.96], ["O", 0.3111, 0.3753, 0.8213], ["O", 0.1374, 0.6435, 0.7503], ["O", 0.4681, 0.1755, 0.6878], ["O", 0.653, 0.5474, 0.6911], ["O", 0.8801, 0.0008, 0.9229], ["B", 0.3531, 0.8029, 0.8999], ["O", 0.7597, 0.0108, 0.7715], ["O", 0.3029, 0.165, 0.9584], ["O", 0.6465, 0.6961, 0.8981], ["O", 0.5357, 0.4809, 0.7838], ["O", 0.1565, 0.1538, 0.9204], ["O", 0.8255, 0.5288, 0.918], ["O", 0.0395, 0.4998, 0.822], ["B", 0.2513, 0.752, 0.9477], ["Sc", 0.1187, 0.9688, 0.6591], ["Sc", 0.6132, 0.1717, 0.819], ["B", 0.4821, 0.6289, 0.7202], ["B", 0.3341, 0.0886, 0.6978], ["Sc", 0.7414, 0.7045, 0.6604], ["O", 0.3338, 0.0917, 0.7713], ["O", 0.5316, 0.5321, 0.6409], ["B", 0.105, 0.2934, 0.761], ["Sc", 0.8647, 0.948, 0.7964], ["O", 0.32, 0.8665, 0.7665], ["O", 0.09, 0.361, 0.7841], ["Sc", 0.1606, 0.9526, 0.926], ["O", 0.9813, 0.9696, 0.6314], ["O", 0.8703, 0.5546, 0.802], ["O", 0.7346, 0.3961, 0.7012], ["O", 0.8404, 0.6436, 0.6332], ["B", 0.5315, 0.8656, 0.7049], ["B", 0.8713, 0.9517, 0.9496], ["O", 0.4702, 0.9966, 0.6359], ["Sc", 0.8122, 0.0853, 0.7322], ["O", 0.5693, 0.6857, 0.743], ["O", 0.1907, 0.3069, 0.9606], ["Sc", 0.8306, 0.3439, 0.8977]]}, "definitions": "The barrier for holes is the channel's valence edge less the insulator's, and that for electrons is the insulator's conduction edge less the channel's. By our own rule, the glass's valence edge passes over one filled level for every 20 anions, which in oxides usually puts it 0.2 to 0.7 eV under the highest, and with nitrogen can put it further. Its conduction edge passes over up to as many empty levels that are spread over fewer than ten atoms.", "run_times": ["r²SCAN and HSE06 on the channel's crystal (4 atoms): 11 s on 16 vCPUs (Intel Xeon).", "melt, quench and vibrations of the glass with PET-MAD, 6 runs (120 atoms): 2,685 to 4,186 s each on 4 vCPUs (AMD EPYC).", "r²SCAN relaxation of the glass in the DFT code, 6 runs (120 atoms): 204 to 570 s each on 16 vCPUs (AMD EPYC, Intel Xeon).", "levels of the glass in the DFT code, once with HSE06 and twice with dielectric-dependent PBE0, 6 runs (120 atoms): 371 to 1,030 s each on 16 vCPUs (AMD EPYC, Intel Xeon).", "melt and quench of the insulator on the channel with PET-MAD, 10 runs (302 atoms): 877 to 1,706 s each on 16 vCPUs (AMD EPYC, Intel Xeon).", "r²SCAN relaxation of the stack in the DFT code, 10 runs (392 atoms): 403 to 826 s each on 16 vCPUs (AMD EPYC, Intel Xeon)."]}